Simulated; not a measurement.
{"formula": "Ca2NiGa3", "space_group": "P6_3/mmc", "property": "orbital make-up of the electronic states", "method": {"name": "r²SCAN, with Löwdin's projections of the states", "program": "our DFT code", "known_error": "In our tests on 61 crystals, our DFT code and VASP agreed within 0.05 eV on a centre and 1 point on a share nine times in ten, but another choice of orbitals often changes a share by 10 to 60% of itself, and typically moves a centre by 0.1 eV, or by 0.3 for an early metal's d and 0.7 for a metal's p."}, "notes": ["Our DFT code projects the states on free atoms' orbitals, made orthogonal by Löwdin's method, and our own script averages over energy, so counts and shares are approximate.", "A shell's centre is the mean energy of the middle 80% of its filled states, over all its element's atoms, and its marks are the means around their 10% and 90% points. Its count includes its share of the bonds, so a formally empty shell has one too.", "Energies are from the Fermi level, and states are counted down to −12 eV, or −17 for Ga 4s and Ga 4p. A shell may have gaps between its marks, so its centre is a mean and needn't be a level. Weight in a distant band can pull a mark far out, and the centre too.", "Densities of states are of both spins, and are converged to about 5%, except beside narrow peaks and in dips. Those at the Fermi level are averaged over about 0.1 eV, so beside a steep edge they take in its tail.", "The rest of the states lies in shells that aren't named, such as most elements' outer s, or in no orbital, as between the atoms. Most metals' empty p shells aren't projected on, so their neighbours' counts and shares take in part of that weight.", "The empty d shell of Ca is projected on for the shares, and not for the counts.", "The d shell of Ca is wide enough to take in part of the neighbours' states, so its weight at the Fermi level can be too high."], "caution": "The crystal's structure or ground state is in some doubt; see the notes after the results.", "values": {"filled_shells": {"Ni 3d": {"electrons_per_atom": 8.9, "centre_eV": -1.85, "lower_mark_eV": -2.6, "upper_mark_eV": -1.0}, "Ga 4s": {"electrons_per_atom": 1.3, "centre_eV": -6.34, "lower_mark_eV": -9.3, "upper_mark_eV": -2.4}, "Ga 4p": {"electrons_per_atom": 2.7, "centre_eV": -2.76, "lower_mark_eV": -7.1, "upper_mark_eV": -0.6}}, "states_at_the_fermi_level_per_eV_per_atom": 0.36, "mean_states_per_eV_per_atom_in_ranges_from_the_fermi_level": {"−1.5 to 0 eV": 0.56, "−0.3 to 0 eV": 0.33, "0 to 0.3 eV": 0.43, "0 to 1.5 eV": 0.43}, "shares_at_the_fermi_level_percent": {"Ga 4p": 42, "Ca 3d": 24, "Ni 3d": 22, "Ga 4s": 7, "the rest": 5}, "states_at_the_fermi_level_per_eV_per_atom_of_its_element": {"Ca 3d": 0.26, "Ni 3d": 0.46, "Ga 4s": 0.05, "Ga 4p": 0.3}}, "structure": {"cell": {"a": 5.541, "c": 8.399}, "sites": [["Ca", "4f", "1/3", "2/3", 0.0548], ["Ni", "2a", 0, 0, 0], ["Ga", "6h", 0.8408, 0.6816, 0.25]], "relaxed_in": "r²SCAN", "starting_structure": "a calculated one from the Alexandria database"}, "ground_state": {"method": "r²SCAN", "program": "our DFT code", "energy_above_hull_meV_per_atom": 50, "magnetic_order": "none"}, "notes_on_the_results": {"notes": ["Within 1.5 eV of the Fermi level the density of states, per eV and atom and averaged over about 0.1 eV, is highest (0.91) at −1.20 eV. It stays above half of that from −2.58 to −0.48 eV, which reaches beyond those 1.5 eV. Within 1.5 eV of the Fermi level it is lowest (0.28) at +0.50 eV.", "The remaining notes are on the crystal's structure and ground state.", "Another structure of this formula, one from Alexandria in space group Cm, lies 9 meV per atom below the crystal."]}, "run_times": {"this_property": ["Our DFT code, r²SCAN single point with density of states, 2 runs (12 atoms, 320 k-points, 1,568-point k-mesh for the density of states): 11 to 14 s each on 16 vCPUs (AMD EPYC).", "Of these, the runs added for the analysis of the shells (methods run: r²SCAN) used 3.7 vCPU-minutes.", "Of these, the runs added for the analysis of the Fermi level (methods run: r²SCAN) used 2.9 vCPU-minutes.", "A calculation may also rest on runs that weren't added for it."]}}